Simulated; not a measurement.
{"material": "amorphous Si₀.₇Hf₀.₃O₁.₂₂N₀.₅₂ on Si", "family": "amorphous insulators on silicon, germanium and other cubic channels", "design": {"channel": "Si", "host": "Si", "guest": "Hf", "share": 0.3, "nitrogen": 0.3}, "what": "one cell of amorphous Si₀.₇Hf₀.₃O₁.₂₂N₀.₅₂", "formula": "Hf13N22O53Si30", "method": "Quenched from the melt with the learned potential PET-MAD, which also gave the vibrations, and relaxed with its cell in r²SCAN (our DFT code). The gap with vibrations is from one snapshot, so its difference from the gap at rest is noisy. A gap is at Γ. It passes over one filled level for every 20 anions, and up to as many empty ones that are spread over fewer than ten atoms. The optical permittivity is from r²SCAN in VASP.", "check_against_measurements": {"summary": "This method failed its check, against internal photoemission from one group on 12 channels and photoemission from seven groups on silicon. Between channels, a change in the insulator's conduction edge over the channel's valence edge was 0.68 eV off (root mean square), where 0.5 was allowed and predicting no change gives 0.70. A change of insulator was 0.69 eV off for electrons, against 0.64, and 0.87 for holes, against 0.92. Without silica, both were about twice as far off as predicting no change. Against internal photoemission, the conduction edges of insulators other than silica lay 0.5 eV too low on silicon, on average, and 0.5 eV too high on germanium. Barriers for holes were 0.7 eV too high on average, and Al₂O₃'s and HfO₂'s on silicon 0.9 to 2.3 eV too high. Nine of the alloy channels weren't compared, SiGe among them. The channel's gap, which the barrier for electrons subtracts, is unchecked, as are the density, the permittivity and the bonds.", "properties": {}}, "caveats": ["By our own rule, a cell is partly crystallised if its cations' strongest Bragg peak is over half a perfect crystal's. Glassy ones have 0.15 to 0.4 of it, and some lie between.", "The hybrid's gaps of these glasses can miss those of real films by about 2 eV either way. Silica's is 9.9 eV against a measured 8.9 (Afanas'ev and Stesmans, 2000)."], "quench_ps": 13.8, "partly_crystallised": false, "density_g_cm3": 4.353, "optical_permittivity_zz": 3.11, "gap_ev": {"r2scan": 4.472, "hse06": 5.216, "dielectric_dependent_pbe0": 6.618, "dielectric_dependent_pbe0_with_vibrations": 6.417}, "cations": {"Hf": {"anions_around": 5.462, "median_bond_angstrom": 2.053}, "Si": {"anions_around": 4.0, "median_bond_angstrom": 1.657}}, "largest_force_left_ev_angstrom": 0.017, "structure_from_learned_potential": {"lattice_angstrom": [[11.872, 0.0, 0.0], [0.0, 11.872, 0.0], [0.0, 0.0, 11.872]], "sites_fractional": [["O", 0.6765, 0.0393, 0.0305], ["O", 0.3034, 0.6894, 0.5063], ["O", 0.719, 0.6886, 0.1593], ["N", 0.3769, 0.3408, 0.8022], ["Si", 0.339, 0.7724, 0.2332], ["Si", 0.5224, 0.4047, 0.4876], ["Hf", 0.8444, 0.8148, 0.8701], ["Si", 0.7417, 0.6709, 0.2935], ["N", 0.4751, 0.5453, 0.4842], ["O", 0.6535, 0.3983, 0.4495], ["O", 0.2782, 0.9276, 0.9978], ["Si", 0.9021, 0.2712, 0.8804], ["O", 0.8411, 0.981, 0.3989], ["N", 0.9669, 0.7653, 0.7645], ["Hf", 0.9651, 0.4606, 0.0855], ["Si", 0.7237, 0.0665, 0.6933], ["Hf", 0.3614, 0.6061, 0.9923], ["O", 0.001, 0.1894, 0.9313], ["O", 0.1173, 0.0861, 0.0699], ["Hf", 0.0926, 0.7445, 0.1965], ["O", 0.2082, 0.4533, 0.2226], ["Si", 0.9636, 0.5672, 0.3027], ["O", 0.187, 0.9089, 0.5161], ["Si", 0.6486, 0.2331, 0.8558], ["O", 0.3099, 0.5175, 0.6548], ["N", 0.1748, 0.3412, 0.7614], ["Si", 0.3391, 0.5623, 0.528], ["O", 0.2194, 0.2652, 0.9771], ["O", 0.8479, 0.6924, 0.9803], ["O", 0.9736, 0.443, 0.254], ["O", 0.2346, 0.1018, 0.4288], ["O", 0.9775, 0.7953, 0.4604], ["O", 0.0551, 0.0902, 0.7288], ["Si", 0.1713, 0.4795, 0.3543], ["O", 0.8533, 0.0537, 0.1972], ["O", 0.4148, 0.6739, 0.29], ["N", 0.4626, 0.3038, 0.4074], ["O", 0.4749, 0.4898, 0.027], ["O", 0.9809, 0.8691, 0.2576], ["Si", 0.5774, 0.1288, 0.0589], ["Si", 0.1227, 0.5852, 0.8916], ["Si", 0.5027, 0.4007, 0.7565], ["O", 0.4022, 0.9773, 0.5116], ["Si", 0.7776, 0.0502, 0.9373], ["N", 0.7805, 0.1947, 0.9063], ["O", 0.4812, 0.8024, 0.6958], ["O", 0.625, 0.6176, 0.3376], ["O", 0.4346, 0.1052, 0.3064], ["Si", 0.2045, 0.8122, 0.0025], ["N", 0.6245, 0.0203, 0.2768], ["Si", 0.2798, 0.4404, 0.7608], ["Si", 0.5708, 0.4883, 0.9266], ["Si", 0.5079, 0.6543, 0.393], ["N", 0.2598, 0.1108, 0.8551], ["N", 0.4986, 0.5396, 0.807], ["O", 0.2732, 0.4808, 0.4424], ["O", 0.5213, 0.3785, 0.6251], ["O", 0.8245, 0.5662, 0.6148], ["Si", 0.7594, 0.6171, 0.0507], ["Hf", 0.549, 0.7084, 0.8104], ["O", 0.2545, 0.5249, 0.873], ["Si", 0.9669, 0.1724, 0.6639], ["O", 0.5351, 0.773, 0.4529], ["Si", 0.1827, 0.0449, 0.751], ["O", 0.1296, 0.7154, 0.6432], ["O", 0.0289, 0.2117, 0.5487], ["N", 0.0499, 0.3061, 0.1232], ["O", 0.464, 0.0541, 0.0994], ["O", 0.8021, 0.4991, 0.0963], ["Si", 0.8958, 0.8589, 0.3719], ["O", 0.2224, 0.7961, 0.3067], ["N", 0.0901, 0.6008, 0.3682], ["N", 0.9424, 0.2935, 0.7429], ["Si", 0.4914, 0.0006, 0.2362], ["Hf", 0.5268, 0.8896, 0.5662], ["O", 0.5475, 0.179, 0.9354], ["O", 0.8471, 0.1065, 0.6497], ["Hf", 0.9761, 0.6149, 0.6569], ["O", 0.5942, 0.2266, 0.1514], ["O", 0.6445, 0.1746, 0.7308], ["N", 0.8813, 0.9607, 0.9718], ["O", 0.2599, 0.0731, 0.6437], ["O", 0.6571, 0.589, 0.9592], ["Si", 0.1537, 0.32, 0.22], ["Hf", 0.7971, 0.4717, 0.4803], ["Si", 0.1079, 0.7884, 0.7636], ["Hf", 0.3129, 0.2237, 0.3563], ["Hf", 0.1516, 0.7574, 0.474], ["Hf", 0.5852, 0.206, 0.3177], ["N", 0.0394, 0.5272, 0.7912], ["N", 0.0811, 0.8438, 0.0638], ["N", 0.8358, 0.5844, 0.3581], ["Si", 0.262, 0.2541, 0.8405], ["Hf", 0.2879, 0.0884, 0.0327], ["O", 0.9104, 0.3876, 0.9438], ["N", 0.0453, 0.444, 0.5853], ["Si", 0.0294, 0.3352, 0.4858], ["N", 0.2746, 0.7226, 0.1065], ["N", 0.1301, 0.3361, 0.3745], ["O", 0.0927, 0.5562, 0.019], ["O", 0.7428, 0.1769, 0.3587], ["N", 0.2571, 0.2209, 0.1972], ["Hf", 0.9768, 0.9791, 0.1097], ["Si", 0.0465, 0.3959, 0.721], ["O", 0.6566, 0.9888, 0.6059], ["O", 0.4515, 0.7291, 0.944], ["O", 0.7804, 0.7938, 0.3371], ["Si", 0.2711, 0.0137, 0.5223], ["O", 0.7427, 0.9934, 0.812], ["O", 0.9007, 0.3527, 0.444], ["Si", 0.7666, 0.0524, 0.3045], ["Si", 0.0926, 0.219, 0.0255], ["O", 0.701, 0.7659, 0.8053], ["O", 0.166, 0.9108, 0.7692], ["O", 0.4163, 0.8865, 0.2297], ["O", 0.9651, 0.6398, 0.1838], ["N", 0.6133, 0.3709, 0.8505], ["N", 0.1732, 0.7249, 0.8833]]}, "structure_after_r2scan": {"lattice_angstrom": [[12.043, -0.474, 0.128], [-0.474, 11.607, -0.553], [0.128, -0.553, 11.832]], "sites_fractional": [["O", 0.6656, 0.0382, 0.0249], ["O", 0.3498, 0.7225, 0.5423], ["O", 0.7556, 0.701, 0.1692], ["N", 0.3801, 0.3483, 0.7988], ["Si", 0.3334, 0.7645, 0.2288], ["Si", 0.5202, 0.415, 0.4864], ["Hf", 0.8655, 0.7856, 0.8657], ["Si", 0.7381, 0.6756, 0.3021], ["N", 0.4785, 0.5536, 0.474], ["O", 0.6403, 0.3927, 0.4233], ["O", 0.2729, 0.9335, 0.0004], ["Si", 0.905, 0.2623, 0.8911], ["O", 0.8188, 0.0274, 0.3713], ["N", 0.9744, 0.7432, 0.741], ["Hf", 0.984, 0.4614, 0.1114], ["Si", 0.7126, 0.0537, 0.6851], ["Hf", 0.3831, 0.6198, 0.988], ["O", 0.9888, 0.177, 0.946], ["O", 0.1173, 0.0923, 0.06], ["Hf", 0.0608, 0.8078, 0.2483], ["O", 0.181, 0.4696, 0.2572], ["Si", 0.9538, 0.5836, 0.3371], ["O", 0.1702, 0.89, 0.5234], ["Si", 0.6503, 0.2322, 0.8502], ["O", 0.3319, 0.5184, 0.6568], ["N", 0.183, 0.3373, 0.7605], ["Si", 0.3595, 0.5833, 0.5436], ["O", 0.2101, 0.284, 0.9756], ["O", 0.8798, 0.6814, 0.9844], ["O", 0.9487, 0.4442, 0.2954], ["O", 0.2265, 0.0736, 0.4155], ["O", 0.9751, 0.8576, 0.3942], ["O", 0.0489, 0.0648, 0.737], ["Si", 0.1466, 0.4788, 0.3941], ["O", 0.8505, 0.0933, 0.1695], ["O", 0.4024, 0.6647, 0.2805], ["N", 0.4407, 0.3113, 0.413], ["O", 0.4798, 0.5034, 0.0345], ["O", 0.9105, 0.889, 0.2118], ["Si", 0.5712, 0.1301, 0.0492], ["Si", 0.1226, 0.5823, 0.8969], ["Si", 0.5105, 0.4053, 0.7581], ["O", 0.3839, 0.9664, 0.512], ["Si", 0.7608, 0.0407, 0.9239], ["N", 0.775, 0.1925, 0.9045], ["O", 0.4982, 0.7944, 0.6972], ["O", 0.6128, 0.6101, 0.3001], ["O", 0.4277, 0.1103, 0.2987], ["Si", 0.1974, 0.8129, 0.0209], ["N", 0.6195, 0.0539, 0.2608], ["Si", 0.2886, 0.4443, 0.7601], ["Si", 0.5795, 0.4936, 0.9378], ["Si", 0.5052, 0.651, 0.3686], ["N", 0.2597, 0.1152, 0.8537], ["N", 0.5136, 0.5473, 0.8227], ["O", 0.2539, 0.5428, 0.4614], ["O", 0.5326, 0.3978, 0.6227], ["O", 0.8517, 0.4998, 0.5667], ["Si", 0.7894, 0.6138, 0.0628], ["Hf", 0.5652, 0.7201, 0.8118], ["O", 0.2629, 0.5424, 0.8694], ["Si", 0.9681, 0.1422, 0.6713], ["O", 0.5392, 0.778, 0.4283], ["Si", 0.1793, 0.0382, 0.7498], ["O", 0.1538, 0.6905, 0.6495], ["O", 0.035, 0.1732, 0.5554], ["N", 0.0524, 0.3055, 0.1417], ["O", 0.4588, 0.0505, 0.0917], ["O", 0.8276, 0.5025, 0.1154], ["Si", 0.8607, 0.8988, 0.3447], ["O", 0.2218, 0.781, 0.3139], ["N", 0.0594, 0.5934, 0.4376], ["N", 0.9525, 0.2711, 0.754], ["Si", 0.4878, 0.0066, 0.2244], ["Hf", 0.502, 0.8763, 0.5602], ["O", 0.5476, 0.1691, 0.9241], ["O", 0.8448, 0.0749, 0.6521], ["Hf", 0.9903, 0.5756, 0.6312], ["O", 0.58, 0.2445, 0.1398], ["O", 0.6529, 0.1759, 0.7186], ["N", 0.8647, 0.9549, 0.9484], ["O", 0.244, 0.0802, 0.6378], ["O", 0.6835, 0.5771, 0.981], ["Si", 0.1584, 0.3232, 0.2334], ["Hf", 0.8112, 0.4124, 0.419], ["Si", 0.1122, 0.7734, 0.7644], ["Hf", 0.3046, 0.2109, 0.3569], ["Hf", 0.1923, 0.7302, 0.4898], ["Hf", 0.5737, 0.2344, 0.3073], ["N", 0.0443, 0.5181, 0.7899], ["N", 0.0853, 0.8626, 0.0954], ["N", 0.8203, 0.5947, 0.3679], ["Si", 0.2626, 0.2604, 0.8414], ["Hf", 0.2843, 0.0979, 0.03], ["O", 0.9317, 0.3828, 0.9628], ["N", 0.0596, 0.4103, 0.5918], ["Si", 0.0321, 0.2944, 0.4949], ["N", 0.2844, 0.7275, 0.0946], ["N", 0.1361, 0.3244, 0.3891], ["O", 0.1015, 0.5453, 0.0222], ["O", 0.7424, 0.233, 0.3215], ["N", 0.2604, 0.2316, 0.1968], ["Hf", 0.9599, 0.9934, 0.0876], ["Si", 0.055, 0.3799, 0.7295], ["O", 0.6387, 0.9799, 0.5894], ["O", 0.4826, 0.7498, 0.9543], ["O", 0.755, 0.8083, 0.3626], ["Si", 0.257, 0.0031, 0.5186], ["O", 0.7048, 0.9863, 0.802], ["O", 0.9089, 0.2917, 0.4486], ["Si", 0.7613, 0.0969, 0.2757], ["Si", 0.0906, 0.2243, 0.028], ["O", 0.7247, 0.7376, 0.8009], ["O", 0.1752, 0.9017, 0.7645], ["O", 0.4189, 0.8832, 0.2344], ["O", 0.0053, 0.6429, 0.2239], ["N", 0.6117, 0.3707, 0.8507], ["N", 0.1542, 0.7297, 0.8941]]}, "run_times": ["r²SCAN and HSE06 on the channel's crystal in our DFT code (8 atoms): 26 s on 16 vCPUs (Intel Xeon).", "melt, quench and vibrations of the glass with PET-MAD, 6 runs (118 atoms): 1,035 to 2,835 s each on 4 vCPUs (AMD EPYC, Intel Xeon).", "r²SCAN relaxation of the glass in our DFT code, 6 runs (118 atoms): 209 to 656 s each on 16 vCPUs (AMD EPYC, Intel Xeon).", "levels of the glass in our DFT code, once with HSE06 and twice with dielectric-dependent PBE0, 6 runs (118 atoms): 405 to 1,220 s each on 16 vCPUs (AMD EPYC, Intel Xeon).", "melt and quench of the insulator on the channel with PET-MAD, 10 runs (231 atoms): 681 to 1,693 s each on 16 vCPUs (AMD EPYC, Intel Xeon).", "r²SCAN relaxation of the stack in our DFT code, 10 runs (231 atoms): 125 to 315 s each on 16 vCPUs (AMD EPYC, Intel Xeon)."]}